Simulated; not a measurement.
{"material": "amorphous SiO₂/largely crystalline HfO₂ with an oxide layer of Pm", "family": "dipole layers between amorphous silica and largely crystalline hafnia", "design": {"dopant": "Pm", "codopant": null, "share": 50}, "added_cations_1e14_per_cm2": {"Pm": 7.26}, "method": "Learned potentials made this structure. NEP89 quenched the two films, and PET-MAD relaxed them, and then, with every mass set to 25 u, melted the middle of the stack at 5000 K, held it at 3200 K for 4.5 ps, cooled it to 1400 K in 9 ps and then to 100 K, and relaxed it. r²SCAN in our DFT code at 500 eV (PAW, Γ point, dipole correction) then relaxed it for up to 12 steps, towards 0.12 eV/Å. Atoms tagged 0 stayed where the potentials put them, and those tagged 2 moved as one body. The undoped stacks' and crystalline oxides' values were calculated beforehand in our DFT code, with the same PAW files. A threshold shift is the vacuum step of a blank, which is the same stack with a layer of HfO₂, less this stack's. The learned potential is poor for open 4f shells, so it melted La in place of Pm, and only the DFT relaxation tells the two apart. There Pm is trivalent, with its 4f electrons held in the core, so their levels are left out of the gap.", "check_against_measurements": "This method missed its check: for six elements, differences between mean shifts were 0.32 V off, where 0.25 was allowed and predicting no change gives 0.44. That supports a large change's direction, and not its size. The other quantities are unchecked. No measured shift was compared for Pm.", "limits": "There is no silicon channel, gate metal or fixed charge, and the layer was put at the interface by hand. The potentials have no explicit long-range electrostatics. PET-MAD's energies favour large dipoles more than r²SCAN's do, so it probably exaggerates differences between layers. The slab's free faces can set its gap. The melt's height is fixed by an assumed volume for each oxide, which the added thickness mostly repeats.", "note": "This is one small glass. Its step scatters from glass to glass by 0.6 to 1.2 V, depending on the layer, so only the mean of many is a prediction. A state's shares are as our DFT code divides it among the atoms, and another division would give other shares.", "caution": "Some of these results are doubtful; see the notes after them.", "zero_of_the_shifts": "The blank only adds HfO₂ to HfO₂, which should shift nothing, yet its vacuum step lies 0.26 ± 0.05 V from that of the stack with no layer, for an unknown cause. So the zero of these shifts is unsure by about that much, and those from the blank were mostly more negative than the measured ones.", "threshold_shift_of_all_cells_V": {"mean": -0.532, "standard_error": 0.08, "cells": 127, "mean_from_the_stack_with_no_layer": -0.267}, "r2SCAN": {"vacuum_step_hafnia_less_silica_eV": -0.492, "slab_gap_eV": 4.38, "highest_filled_state_shares": {"O": 0.95, "Si": 0.0, "Hf": 0.04, "Pm": 0.0}, "lowest_empty_state_shares": {"O": 0.58, "Si": 0.06, "Hf": 0.12, "Pm": 0.25}, "threshold_shift_V": -1.148, "largest_force_left_eV_per_angstrom": 0.113, "dopants": {"Pm": {"effective_coordination_number": 5.75, "oxygen_bond_angstrom": 2.399, "share_of_its_oxygens_on_Si": 0.62, "share_of_its_oxygens_on_Hf": 0.5}}, "Si_O_Si_bridges": 39, "oxygens_on_one_Si": 18, "O_O_bonds": 0}, "HSE06_on_that_structure": {"vacuum_step_hafnia_less_silica_eV": -0.579, "slab_gap_eV": 5.434}, "structure_from_the_learned_potentials": {"cell_angstrom": [10.5, 10.5, 29.0], "elements": "O O Si O Si O Si O O O O Si O Si O O Si O O O O O O Si O O O O Si O O O Si Si Si O O Si O O Si O Si O O Si Si O O Si O Si Si O Si Si O O O O O O O O O O O Si O O Si Si O O Hf Hf O O O Hf Hf O O O O Hf Hf O Hf O Hf Hf O O O O O O O Hf Hf O O O O O O O O O Hf Hf O O O Hf Hf O O Hf O Hf O O O O Hf O Hf Hf O Hf Hf O O O O O Hf O Hf O O O O O O O Pm O O O O Pm Pm Pm Pm O O Pm Pm O Pm O", "tags": "00001100111011010101000000110000100001011011001110101111010001100100101011122122111212212221211121221111211112211212122221222111222112221212122111111111111111111111", "positions_angstrom": [[2.664, 7.051, 7.415], [5.564, 3.476, 7.886], [6.219, 0.589, 6.916], [2.446, 10.055, 8.826], [4.993, 3.818, 11.877], [8.245, 9.943, 10.229], [6.163, 3.412, 6.386], [1.375, 8.033, 5.382], [1.263, 5.988, 11.182], [6.564, 3.349, 12.004], [4.097, 1.205, 15.04], [8.824, 4.387, 7.204], [4.592, 5.343, 12.219], [5.824, 8.426, 15.421], [7.292, 1.156, 8.028], [1.019, 8.322, 10.144], [5.41, 6.345, 5.892], [4.198, 7.258, 9.703], [6.736, 7.254, 5.583], [0.639, 1.464, 12.285], [0.376, 8.959, 7.633], [8.032, 5.595, 7.884], [9.531, 3.603, 8.444], [0.558, 3.048, 8.466], [3.46, 4.846, 8.464], [6.916, 9.828, 6.182], [7.046, 8.674, 14.409], [5.925, 9.427, 9.413], [0.179, 8.973, 6.035], [4.008, 6.889, 5.198], [3.392, 2.081, 8.486], [5.607, 4.732, 5.568], [3.641, 2.662, 14.528], [7.649, 8.38, 6.374], [3.836, 6.4, 8.342], [9.908, 4.815, 6.063], [5.872, 1.86, 5.919], [7.371, 1.962, 11.636], [5.21, 6.528, 7.491], [0.171, 0.228, 9.918], [9.183, 3.623, 14.691], [7.77, 8.082, 7.984], [5.637, 8.027, 10.168], [9.479, 6.749, 9.743], [9.162, 8.438, 5.736], [3.307, 0.58, 7.864], [8.082, 6.823, 8.937], [4.049, 2.933, 12.931], [6.871, 6.941, 10.021], [0.934, 4.253, 5.958], [4.267, 8.213, 14.834], [4.21, 3.451, 8.75], [7.042, 0.176, 9.473], [5.465, 8.288, 11.744], [0.928, 9.541, 9.082], [10.423, 1.533, 10.834], [0.987, 2.714, 5.336], [4.466, 3.472, 10.366], [1.383, 4.032, 7.487], [1.86, 5.415, 5.324], [4.829, 0.07, 7.612], [0.817, 2.776, 10.065], [6.437, 1.314, 10.468], [2.594, 0.757, 6.409], [7.766, 3.491, 6.404], [9.939, 7.585, 12.231], [0.278, 0.039, 5.529], [2.464, 6.873, 5.795], [2.141, 9.692, 14.112], [0.528, 1.597, 7.718], [0.148, 7.112, 10.844], [1.073, 1.298, 6.188], [7.727, 6.64, 19.559], [10.073, 1.52, 17.986], [3.53, 8.804, 19.671], [2.468, 8.696, 23.381], [0.998, 8.7, 21.988], [2.0, 2.73, 14.49], [8.968, 8.708, 21.78], [2.47, 1.695, 23.381], [8.953, 8.757, 19.605], [10.175, 10.466, 20.069], [10.479, 8.716, 18.198], [1.322, 10.448, 23.802], [7.668, 0.058, 19.814], [2.469, 5.193, 23.379], [10.386, 3.446, 22.265], [2.358, 10.411, 19.947], [7.722, 5.198, 23.365], [3.767, 6.945, 23.751], [5.132, 6.947, 22.275], [1.073, 0.087, 18.341], [3.766, 10.446, 23.756], [2.093, 5.925, 13.922], [4.921, 1.501, 18.092], [2.691, 9.335, 17.651], [8.969, 1.697, 21.783], [7.766, 3.528, 19.058], [1.001, 5.195, 21.982], [5.13, 10.447, 22.278], [3.669, 1.61, 19.66], [4.254, 3.803, 15.517], [4.935, 10.448, 20.142], [2.448, 7.084, 19.632], [3.714, 8.701, 21.795], [1.39, 6.966, 16.376], [10.175, 6.991, 20.135], [2.414, 5.079, 18.061], [4.462, 3.471, 20.082], [6.244, 8.698, 21.982], [5.133, 3.446, 22.275], [0.726, 0.655, 14.259], [10.103, 3.352, 20.189], [6.246, 1.695, 21.989], [9.852, 4.727, 15.693], [10.387, 6.947, 22.264], [6.22, 7.102, 18.389], [9.019, 6.95, 23.733], [6.576, 10.445, 23.8], [7.721, 8.698, 23.367], [8.972, 5.199, 21.78], [0.916, 6.842, 18.341], [1.322, 3.447, 23.802], [9.017, 10.45, 23.744], [3.718, 1.694, 21.794], [5.02, 8.674, 18.361], [3.263, 10.01, 15.743], [4.956, 6.915, 20.141], [7.724, 1.696, 23.371], [10.384, 10.45, 22.268], [3.766, 3.442, 23.751], [6.231, 10.389, 18.371], [8.84, 1.738, 19.529], [6.246, 5.198, 21.981], [6.577, 3.45, 23.796], [1.324, 6.944, 23.796], [7.569, 8.718, 18.08], [9.017, 3.448, 23.736], [3.742, 5.313, 19.596], [3.718, 5.193, 21.795], [8.981, 5.044, 19.7], [1.0, 1.698, 21.986], [6.578, 6.949, 23.795], [9.655, 9.979, 14.197], [9.752, 4.234, 13.271], [5.642, 9.863, 16.214], [7.45, 1.267, 17.451], [2.127, 1.975, 18.495], [8.032, 9.053, 12.319], [5.107, 5.36, 18.056], [1.455, 0.55, 16.213], [7.48, 0.937, 12.881], [8.909, 2.115, 11.009], [0.821, 3.296, 17.089], [6.212, 3.27, 17.182], [0.047, 6.705, 14.585], [3.549, 6.004, 16.015], [10.197, 5.279, 18.166], [7.643, 3.265, 15.121], [1.399, 3.964, 12.433], [7.843, 0.656, 15.2], [5.987, 7.06, 16.307], [3.412, 7.264, 12.376], [9.895, 2.148, 15.006]]}, "structure_after_r2SCAN": {"cell_angstrom": [10.5, 10.5, 29.0], "elements": "O O Si O Si O Si O O O O Si O Si O O Si O O O O O O Si O O O O Si O O O Si Si Si O O Si O O Si O Si O O Si Si O O Si O Si Si O Si Si O O O O O O O O O O O Si O O Si Si O O Hf Hf O O O Hf Hf O O O O Hf Hf O Hf O Hf Hf O O O O O O O Hf Hf O O O O O O O O O Hf Hf O O O Hf Hf O O Hf O Hf O O O O Hf O Hf Hf O Hf Hf O O O O O Hf O Hf O O O O O O O Pm O O O O Pm Pm Pm Pm O O Pm Pm O Pm O", "tags": "00001100111011010101000000110000100001011011001110101111010001100100101011122122111212212221211121221111211112211212122221222111222112221212122111111111111111111111", "positions_angstrom": [[2.664, 7.051, 7.415], [5.564, 3.476, 7.886], [6.219, 0.589, 6.916], [2.446, 10.055, 8.826], [5.09, 3.82, 11.83], [8.277, 9.884, 10.147], [6.163, 3.412, 6.386], [1.375, 8.033, 5.382], [1.368, 5.877, 11.029], [6.621, 3.25, 12.002], [4.073, 1.032, 14.665], [8.824, 4.387, 7.204], [4.78, 5.348, 12.19], [5.971, 8.23, 15.047], [7.292, 1.156, 8.028], [1.054, 8.284, 10.138], [5.41, 6.345, 5.892], [4.227, 7.243, 9.706], [6.736, 7.254, 5.583], [0.873, 1.447, 12.159], [0.376, 8.959, 7.633], [8.032, 5.595, 7.884], [9.531, 3.603, 8.444], [0.558, 3.048, 8.466], [3.46, 4.846, 8.464], [6.916, 9.828, 6.182], [7.268, 8.52, 14.163], [5.938, 9.4, 9.359], [0.179, 8.973, 6.035], [4.008, 6.889, 5.198], [3.392, 2.081, 8.486], [5.607, 4.732, 5.568], [3.756, 2.573, 14.363], [7.649, 8.38, 6.374], [3.836, 6.4, 8.342], [9.908, 4.815, 6.063], [5.872, 1.86, 5.919], [7.401, 1.85, 11.62], [5.21, 6.528, 7.491], [0.186, 0.2, 9.906], [9.373, 3.36, 14.405], [7.77, 8.082, 7.984], [5.679, 8.021, 10.154], [9.549, 6.719, 9.653], [9.162, 8.438, 5.736], [3.307, 0.58, 7.864], [8.118, 6.823, 8.921], [4.024, 2.913, 12.75], [6.938, 6.949, 10.036], [0.934, 4.253, 5.958], [4.412, 7.965, 14.46], [4.21, 3.451, 8.75], [7.067, 0.136, 9.44], [5.52, 8.297, 11.716], [0.942, 9.511, 9.083], [10.488, 1.518, 10.809], [0.987, 2.714, 5.336], [4.519, 3.49, 10.334], [1.383, 4.032, 7.487], [1.86, 5.415, 5.324], [4.829, 0.07, 7.612], [0.847, 2.779, 10.043], [6.467, 1.274, 10.426], [2.594, 0.757, 6.409], [7.766, 3.491, 6.404], [9.999, 7.369, 12.164], [0.278, 0.039, 5.529], [2.464, 6.873, 5.795], [2.307, 9.386, 13.652], [0.528, 1.597, 7.718], [0.235, 6.992, 10.76], [1.073, 1.298, 6.188], [7.995, 6.466, 19.047], [10.273, 1.303, 17.523], [3.717, 8.581, 19.209], [2.652, 8.456, 22.901], [1.182, 8.459, 21.507], [2.161, 2.895, 14.512], [9.153, 8.467, 21.3], [2.654, 1.454, 22.9], [9.129, 8.51, 19.115], [10.353, 10.248, 19.588], [10.668, 8.486, 17.739], [1.506, 10.207, 23.321], [7.849, -0.211, 19.387], [2.653, 4.952, 22.898], [10.57, 3.205, 21.785], [2.542, 10.184, 19.511], [7.907, 4.958, 22.885], [3.951, 6.705, 23.271], [5.316, 6.706, 21.795], [1.244, -0.131, 17.921], [3.95, 10.205, 23.276], [2.315, 5.707, 13.621], [5.128, 1.3, 17.634], [2.898, 9.11, 17.24], [9.153, 1.456, 21.303], [7.956, 3.357, 18.565], [1.185, 4.955, 21.502], [5.314, 10.206, 21.798], [3.857, 1.386, 19.186], [4.624, 3.606, 15.264], [5.114, 10.222, 19.668], [2.691, 6.832, 19.157], [3.899, 8.46, 21.315], [1.606, 6.753, 15.959], [10.396, 6.768, 19.671], [2.678, 4.817, 17.554], [4.681, 3.225, 19.614], [6.428, 8.458, 21.502], [5.317, 3.205, 21.794], [0.865, 0.332, 13.917], [10.274, 3.099, 19.709], [6.431, 1.454, 21.508], [9.931, 4.472, 15.452], [10.572, 6.707, 21.784], [6.425, 6.867, 17.935], [9.204, 6.71, 23.253], [6.76, 10.204, 23.32], [7.906, 8.458, 22.886], [9.156, 4.958, 21.3], [1.144, 6.627, 17.904], [1.506, 3.206, 23.322], [9.202, 10.209, 23.263], [3.902, 1.453, 21.314], [5.229, 8.429, 17.929], [3.425, 9.759, 15.335], [5.187, 6.656, 19.67], [7.908, 1.455, 22.891], [10.568, 10.209, 21.788], [3.951, 3.202, 23.27], [6.408, 10.162, 17.954], [9.001, 1.5, 19.031], [6.431, 4.958, 21.5], [6.761, 3.21, 23.316], [1.509, 6.704, 23.316], [7.753, 8.522, 17.567], [9.201, 3.208, 23.256], [3.982, 5.06, 19.111], [3.902, 4.952, 21.314], [9.198, 4.814, 19.233], [1.184, 1.458, 21.506], [6.762, 6.708, 23.314], [9.768, 9.766, 13.801], [10.029, 4.058, 13.046], [5.712, 9.68, 15.798], [7.664, 1.069, 17.119], [2.324, 1.742, 18.028], [8.185, 8.892, 12.166], [5.371, 5.096, 17.607], [1.599, 0.237, 15.792], [7.488, 0.729, 12.776], [8.967, 2.027, 11.058], [1.021, 3.104, 16.733], [6.412, 3.044, 16.808], [0.218, 6.292, 14.26], [3.755, 5.737, 15.616], [10.515, 5.008, 17.784], [7.831, 2.949, 14.798], [1.681, 3.862, 12.267], [8.103, 0.46, 14.941], [6.117, 6.832, 15.875], [3.505, 7.253, 12.281], [10.092, 1.885, 14.682]]}, "notes_on_the_results": {"known_limit": "Where our DFT code holds a lanthanide's 4f shell in the core, it uses pslibrary's PAW files with an added f projector. That projector was set by agreement with VASP, so a repeat in VASP isn't wholly independent. "}, "run_times": ["melt and quench of 2 cells with the learned potential PET-MAD, 64 runs (164 atoms): 2,072 to 5,028 s each on 4 vCPUs (AMD EPYC, Intel Xeon).", "r²SCAN relaxation in our DFT code, 128 runs (164 atoms): 156 to 1,005 s each on 16 vCPUs (AMD EPYC, Intel Xeon).", "HSE06 single point in our DFT code, 4 runs (164 atoms): 430 to 716 s each on 16 vCPUs (AMD EPYC, Intel Xeon)."]}